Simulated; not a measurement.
{"formula": "RbCON4H", "space_group": "P-1", "property": "band gap", "method": {"name": "HSE06, without phonons or spin–orbit coupling, but for the values that name the coupling", "program": "dft", "known_error": "In our tests on crystals other than halides to which it gave 4 to 6 eV, HSE06 missed 14 measured band gaps by 0.4 eV on average, nearly always too narrow, and 28 edges of absorption by as much, either way."}, "notes": ["HSE06's band edges were sought on its k-mesh, at points where the ground state's bands lie at or near their edges, and where its own levels pointed to a narrower gap. So a place that symmetry doesn't fix is usually taken from those bands, and is only rough.", "Coordinates of k are in the reciprocal axes of the conventional cell."], "values": {"band_gap_eV": 5.21, "gap_type": "indirect, but nearly direct", "valence_top_at": "near k = (0.4, 0.06, 0.14)", "conduction_bottom_at": "zone-boundary point k = (0.5, 0, 0.5)", "least_direct_gap_eV": 5.22, "least_direct_gap_at": "near k = (0.42, 0.02, 0.28)", "band_gap_with_spin_orbit_eV": 5.21}, "structure": {"cell": {"a": 4.915, "b": 7.229, "c": 7.417, "alpha": 64.48, "beta": 72.08, "gamma": 89.65}, "sites": [["Rb", "2i", 0.1151, 0.4226, 0.2714], ["C", "2i", 0.3817, 0.9154, 0.7825], ["O", "2i", 0.3362, 0.7252, 0.8359], ["N", "2i", 0.1853, 0.0505, 0.7544], ["N", "2i", 0.3093, 0.2421, 0.6971], ["N", "2i", 0.37, 0.9677, 0.2603], ["N", "2i", 0.4257, 0.7722, 0.3104], ["H", "2i", -0.0289, 0.0243, 0.7644]], "relaxed_in": "r²SCAN", "starting_structure": "a measured one from the Crystallography Open Database"}, "ground_state": {"method": "r²SCAN", "program": "dft", "energy_above_hull_meV_per_atom": 208, "band_gap_eV": 4.16, "magnetic_order": "none"}, "notes_on_the_results": {"notes": ["Spin–orbit coupling doesn't change the gap in r²SCAN on this structure, and so is taken not to change HSE06's."]}, "run_times": {"this_property": ["HSE06 single point with band energies (16 atoms, 36 k-points, bands at 8 k-points): 14 s on 16 vCPUs (AMD EPYC).", "r²SCAN+SOC single point with band energies (16 atoms, 45 k-points, with a search for the band edges over many further k-points): 11 s on 16 vCPUs (AMD EPYC).", "Together these used 6.7 vCPU-minutes.", "Of these, the runs added for a study of the band edges with spin–orbit coupling (methods run: r²SCAN+SOC) used 2.9 vCPU-minutes.", "A calculation may also rest on runs that weren't added for it."]}}